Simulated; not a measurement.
{"formula": "BiSc5Se4", "space_group": "Immm", "property": "band gap", "method": {"name": "HSE06, without phonons or spin–orbit coupling", "program": "dft", "known_error": "In our tests HSE06 closed several narrow gaps, of up to 0.3 eV, and an optical one of 0.75 eV. A zero can also be false where the real crystal has a lower symmetry."}, "notes": ["The calculation keeps the crystal's symmetry, so it could miss a gap that needs orbitals or charges to order, or atoms to pair."], "values": {"band_gap_eV": 0.0, "band_gap_with_spin_orbit_eV": null}, "structure": {"cell": {"a": 3.942, "b": 5.602, "c": 19.67}, "sites": [["Bi", "2a", 0, 0, 0], ["Sc", "2d", 0.5, 0, 0.5], ["Sc", "4j", 0.5, 0, 0.1108], ["Sc", "4j", 0.5, 0, 0.301], ["Se", "4i", 0, 0, 0.2047], ["Se", "4i", 0, 0, 0.3991]], "relaxed_in": "r²SCAN", "starting_structure": "a calculated one from the Alexandria database"}, "ground_state": {"method": "r²SCAN", "program": "dft", "energy_above_hull_meV_per_atom": 63, "band_gap_eV": 0.0, "band_gap_with_spin_orbit_eV": 0.0, "magnetic_order": "none"}, "notes_on_the_results": {"notes": ["HSE06 with spin–orbit coupling wasn't run, since so plain a metal would have no gap with it either."]}, "run_times": {"this_property": ["HSE06 single point with band energies (10 atoms, 100 k-points, bands at 9 k-points): 4.2 min on 16 vCPUs (AMD EPYC)."]}}